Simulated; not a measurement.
{"formula": "Pd2AgBi", "space_group": "Fm-3m", "property": "optical response and colour of a metal", "method": {"name": "r²SCAN", "program": "dft", "known_error": "In our tests on 21 metals, its reflectance near 633 nm missed the measured one by 4 percentage points in the median, but by 19 to 28 in copper, TiN and AuAl₂, and in an earlier test by 38 in VN."}, "notes": ["The spectrum is that of independent particles, without local fields or spin–orbit coupling. The free electrons' damping isn't calculated, but taken as 0.1 eV. The transitions between bands are smeared by 0.1 eV, and their lifetimes, which would smooth peaks and dips, are left out.", "A reflectance is a flat surface's at normal incidence, and the colour is that of its mirror reflection in daylight. They and ε are means over polarisations. The film is free-standing and has that mean ε, and the sunlight is AM1.5G. The sphere is far smaller than the wavelength, and a value for a range is a mean over photon energy. The dip is the lowest clear local minimum from 390 to 750 nm, and its place is only rough.", "r²SCAN puts the filled d bands of Ag too high, so any transitions from them begin too low, in a true metal by some tenths of an eV.", "The lowest plasmon is taken as the first energy at which ε₁ rises through zero with an ε₂ under 2, or under 5 if that zero is sharp. The strongest peak of energy loss can lie far higher. Over 8 eV ε₁ often grazes zero, so the plasmon can be many eV wide, and another zero could have counted. Its energy hasn't been tested against measurement."], "values": {"unscreened_plasma_energy_of_free_electrons_eV": 5.93, "lowest_plasmon_eV": 11.37, "interband_onset_eV": null, "reflectance_percent": {"450 nm": 51, "550 nm": 43, "633 nm": 38, "650 nm": 38}, "permittivity_at_633_nm": {"ε1": 3.4, "ε2": 10}, "dip_in_reflectance": {"wavelength_nm": 650, "reflectance_percent": 38}, "interband_ε2": {"0.5 eV": 29, "0.75 eV": 38, "1 eV": 21, "1.25 eV": 15, "1.5 eV": 12, "2 eV": 10, "3 eV": 19, "5 eV": 6.7}, "colour_CIELAB": {"L*": 71, "a*": 0, "b*": -10, "C*": 10}, "sunlight_absorbed_by_an_opaque_piece_percent": 41, "daylight_through_a_10_nm_film_percent": 32, "absorption_of_a_small_sphere_in_water_um2_per_um3": {"400 to 700 nm": 14, "700 to 1350 nm": 8.7}, "mean_interband_ε2_from_800_to_2500_nm": 24}, "structure": {"cell": {"a": 6.626}, "sites": [["Pd", "8c", 0.25, 0.25, 0.25], ["Ag", "4a", 0, 0, 0], ["Bi", "4b", 0.5, 0.5, 0.5]], "relaxed_in": "r²SCAN", "starting_structure": "a calculated one from the Materials Project"}, "ground_state": {"method": "r²SCAN", "program": "dft", "energy_above_hull_meV_per_atom": 17, "magnetic_order": "none"}, "notes_on_the_results": {"notes": ["The mean ε₁ first rises through zero at 1.81 eV, but with an ε₂ of 9.0 that is too damped to count as a plasmon. The lowest zero that is sharp, or has little loss, is the plasmon at 11.37 eV.", "Up to 8 eV, the mean ε₂ of the transitions between bands has local peaks of 41 at 0.7 eV and 22 at 2.8 eV. It is already over 1 at 0.3 eV, the lowest energy that is looked at, so no onset is given. A clear window, in which it stays under 1 just above the plasmon, is looked for only where the plasmon lies under 5 eV.", "Between 0.5 and 5 eV, a small sphere of it in water absorbs with its most prominent peak at 1.73 eV, where its cross-section for each volume is 20 μm² per μm³ and ε is −2.5 + 9.0i. By 5 eV that cross-section has risen further, to 69. The sphere's plasmon needs ε₁ near −3.5 and a small ε₂."]}, "run_times": {"this_property": ["r²SCAN single point with independent-particle optics (4 atoms, 9×9×9 k-mesh, 32 empty bands, k·p interpolation between the k-points): 1.7 min on 4 vCPUs (AMD EPYC)."]}}